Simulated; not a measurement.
{"formula": "C9H14F5PSe", "space_group": "P-1", "property": "spin–orbit splittings at the band edges", "method": {"name": "r²SCAN with spin–orbit coupling", "program": "dft", "known_error": "In our tests on 11 semiconductors with no atom heavier than tellurium, r²SCAN's split-off energies were typically 5% under the measured ones (in Carrier and Wei, arXiv:cond-mat/0403409), while its gaps are usually too narrow, and its spin splittings have had only one test against measurement (Sakano et al., arXiv:1205.3005)."}, "notes": ["The bands, and so the gap, were made self-consistent with spin–orbit coupling, with no atom moved.", "The crystal has an inversion, which with time reversal keeps every level twofold, so no band's spins are split.", "Coordinates of k are in the reciprocal axes of the conventional cell.", "The remaining notes are on the crystal's structure and ground state.", "In a crystal of molecules, the gap in r²SCAN+rVV10 was typically 35 to 45% narrower than by G₀W₀ in our tests."], "structure": {"cell": {"a": 6.869, "b": 7.568, "c": 12.251, "alpha": 77.03, "beta": 78.41, "gamma": 73.89}, "sites": [["C", "2i", 0.0323, 0.2572, 0.0501], ["C", "2i", 0.0869, 0.2429, 0.3617], ["C", "2i", 0.1072, 0.6036, 0.6573], ["C", "2i", 0.1576, 0.1886, 0.1282], ["C", "2i", 0.1917, 0.7367, 0.9422], ["C", "2i", 0.2734, 0.3243, 0.3443], ["C", "2i", 0.3833, 0.9142, 0.284], ["C", "2i", 0.3938, 0.8121, 0.4061], ["C", "2i", 0.4401, 0.7777, 0.2017], ["H", "2i", 0.0663, 0.1644, 0.4486], ["H", "2i", 0.089, 0.5179, 0.7415], ["H", "2i", 0.1344, 0.5115, 0.5959], ["H", "2i", 0.241, 0.6599, 0.6473], ["H", "2i", 0.2385, 0.4315, 0.3969], ["H", "2i", 0.308, 0.3919, 0.2566], ["H", "2i", 0.289, 0.72, 0.4306], ["H", "2i", 0.3266, 0.6955, 0.2163], ["H", "2i", 0.3557, 0.9068, 0.467], ["H", "2i", 0.4105, 0.2197, 0.368], ["H", "2i", 0.4525, 0.8482, 0.1135], ["H", "2i", 0.4116, 0.3176, 0.7851], ["H", "2i", 0.4508, 0.2738, 0.5877], ["H", "2i", 0.487, 0.0077, 0.2609], ["P", "2i", 0.1243, 0.064, 0.275], ["Se", "2i", 0.1043, 0.0861, 0.6857], ["F", "2i", 0.1093, 0.3327, 0.9467], ["F", "2i", 0.2196, 0.9, 0.9538], ["F", "2i", 0.2694, 0.6059, 0.0262], ["F", "2i", 0.3014, 0.6934, 0.8445], ["F", "2i", 0.3509, 0.2084, 0.0926]], "relaxed_in": "r²SCAN+rVV10", "starting_structure": "a measured one from the Crystallography Open Database"}, "values": {"r²SCAN_gap_without_the_coupling_eV": 3.11, "r²SCAN_gap_with_the_coupling_eV": 3.09, "valence_top_at": "Γ", "conduction_bottom_at": "zone-boundary point k = (0, 0.5, 0.5)", "valence_spin_splitting_meV": 0, "valence_spin_splitting_coefficient_α_eV_Å": 0, "conduction_spin_splitting_meV": 0, "conduction_spin_splitting_coefficient_α_eV_Å": 0}, "ground_state": {"method": "r²SCAN+rVV10", "program": "dft", "energy_above_hull_meV_per_atom": 234, "magnetic_order": "none"}, "notes_on_the_results": {"notes": ["Without the coupling, neither edge is a threefold level that lies clear of the other bands, so no split-off energy is given.", "The remaining notes are on the crystal's structure and ground state.", "Its volume ends 5% smaller than in the measured structure from which it began. The calculation leaves out thermal and zero-point expansion."]}, "run_times": {"this_property": ["r²SCAN single point, 2 runs (60 atoms): 6 s (18 k-points) and 18 s (80 k-points) on 16 vCPUs (AMD EPYC).", "r²SCAN single point with band energies, 2 runs (60 atoms, 18 k-points): 11 s (bands at 37 k-points) and 23 s (bands at 94 k-points) on 16 vCPUs (AMD EPYC).", "r²SCAN+SOC single point with band energies (60 atoms, 18 k-points, with a search for the band edges over many further k-points): 30 s on 16 vCPUs (AMD EPYC).", "Together these used 23 vCPU-minutes."]}}